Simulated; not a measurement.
{"material": "Fd-3m Si(110) on Ia-3 AgSbF₆(110)", "family": "junctions of semiconductors and insulators", "design": {"substrate": "AgSbF6", "film": "Si", "fit": 1}, "method": "One abrupt interface between two stoichiometric slabs in vacuum, at 0 K, with the film strained to the substrate. Indices are on the axes of each space group's standard setting. Each crystal was relaxed beforehand in r²SCAN+rVV10 in VASP. The learned potential PET-MAD ranked its faces and endings, and with D3 chose the arrangement, and but for magnetic metals and some other magnets set the film's thinning and inner displacements and each slab's far face, which DFT holds as they are. r²SCAN+rVV10 in our DFT code (PAW, 480 eV, dipole correction) relaxed up to 6 Å on each side of the interface, and the same atoms of each slab alone, for up to three pairs of endings. The values are those of the pair with the highest work of separation less the cost of its two cuts, which is the potential's less what the bare slabs gain in DFT. Band edges are those of the unstrained bulk crystals in HSE06, plus any spin–orbit shift from r²SCAN in VASP, lined up by the atoms' potentials in each slab's middle, and followed to the interface along any field there.", "check_against_measurements": {"summary": "The valence offsets were compared with published measurements on 103 pairs, whatever face was measured, and the conduction offsets on 40, many of them derived from measured gaps. They were 0.91 and 0.93 eV off (root mean square). Half of the valence offsets were within 0.38 eV, but 19 missed by over 1 eV, and the worst by 3.9 eV. Sorted afterwards, those with a face that is said to be made neutral by a partly filled plane, or with a warning of a field, did no better than predicting no change, and those with a gap of over 6 eV were about 1.2 eV off. The work and the dipole are unchecked. About a fifth of the library was added after this comparison: most of its magnets, ordered alloys and semimetals, every crystal of over 24 atoms, and those with Pr, Nd or a noble gas.", "properties": {"valence offset": {"bar": "missed, with a mean error in a change of 0.92 eV, against a bar of 0.35 and 1.76 for predicting no change", "least_change_taken_as_resolved": "0.95 eV"}, "conduction offset": {"bar": "missed, with a mean error in a change of 0.70 eV, against a bar of 0.35 and 1.42 for predicting no change", "least_change_taken_as_resolved": "0.95 eV"}}}, "known_limit": "Our DFT code often warns that a k-mesh, which is shifted off Γ, lacks the crystal's symmetry. For 107 bulk crystals with that warning, the HSE06 gaps were within 0.1 eV of VASP's. Its effect on the slabs is untested.", "warnings": ["Only those faces of AgSbF₆ that have small cells were tried, so it may have one of lower energy.", "Nothing tests how far the two crystals would react in time, or whether this interface could be grown. Other faces, endings or oxygen contents can give very different values."], "caution": "Some of these results are doubtful; see the notes after them.", "substrate": {"formula": "AgSbF6", "space_group": "Ia-3", "lattice_lengths_A": [9.587, 9.587, 9.587], "face": "(110)", "cells_in_the_ending": 1, "outer_planes_before_relaxing": "F, F₂ at 0.5 Å, F₂ at 1.3 Å, Ag₂Sb₂F at 1.7 Å (the cut goes through a plane of F₃, and leaves it partly filled, with F)", "on_the_relaxed_bare_face": "each element's outermost atom lies at a depth of 0.0 Å for F, 1.8 Å for Sb and 2.0 Å for Ag", "hse06_gap_eV": 3.34, "r2scan_rvv10_gap_without_spin_orbit_coupling_eV": 2.0, "spin_orbit_coupling_included": true, "bare_ionisation_energy_eV": 9.08, "bare_electron_affinity_eV": 5.74}, "film": {"formula": "Si", "space_group": "Fd-3m", "lattice_lengths_A": [5.431, 5.431, 5.431], "face": "(110)", "cells_in_the_ending": 1, "outer_planes_before_relaxing": "Si₂, Si₂ at 1.9 Å", "note": "The lattice lengths are the unstrained crystal's, and the bare levels the strained film's.", "hse06_gap_eV": 1.12, "r2scan_rvv10_gap_without_spin_orbit_coupling_eV": 0.72, "spin_orbit_coupling_included": false, "bare_ionisation_energy_eV": 5.64, "bare_electron_affinity_eV": 4.52}, "fit": "6 cells of Si(110) on 2 of AgSbF₆(110), with [1-1-1] along [001], in 130.0 Å² and 348 atoms; the film is strained by +1.9% and +1.9% in the plane and −0.9% along its normal", "values": {"valence_offset_eV": 1.92, "conduction_offset_eV": -0.3, "work_of_separation_J_per_m2": 1.29, "shortest_distance_across_A": 1.64, "interface_dipole_eV": -1.52, "alignment": "straddling (type I), with the lower conduction edge in Si and the higher valence edge in Si"}, "standard_errors": {}, "definitions": {"valence_offset_eV": "The film's valence edge less the substrate's.", "conduction_offset_eV": "The film's conduction edge less the substrate's.", "work_of_separation_J_per_m2": "The energy to part the interface into two relaxed slabs, with the film still strained.", "shortest_distance_across_A": "The shortest distance between an atom of the substrate and one of the film.", "interface_dipole_eV": "How far joining raises the film's levels against the substrate's, from where a common vacuum level puts them."}, "search": ["the learned potential PET-MAD, with D3's dispersion, relaxed 32 placings, and has a work of separation of 1.42 J/m² for this one", "AgSbF₆ ends, before relaxing and in one cell of its face, in F, F₂ at 0.5 Å, F₂ at 1.3 Å, Ag₂Sb₂F at 1.7 Å (the cut goes through a plane of F₃, and leaves it partly filled, with F)", "Si ends, before relaxing and in one cell of its face, in Si₂, Si₂ at 1.9 Å", "the far face of Si, away from the interface, is capped with hydrogen, which the count of atoms includes"], "other_endings": [], "bonding": "shortest distance across 1.64 Å (Si–F, the film's atom first); contacts within 1.17 times their covalent radii and 0.7 Å of both atoms' shortest: Si–F 3.8 per nm² at 1.64–1.75 Å, Si–Ag 3.1 per nm² at 2.33–2.46 Å", "structure": {"cell_A": [[5.535, 7.828, 0.0], [-11.071, 7.828, 0.0], [0.0, 0.0, 57.6]], "symbols": "F F F F F F Ag Ag Sb Sb F F F F F F F F F F F F Ag Ag Sb Sb F F F F F F F F F F F F Ag Ag Sb Sb F F F F F F F F F F F F Ag Ag Sb Sb F F F F F F F F F F F F Ag Ag Sb Sb F F F F F F F F F F F F Ag Ag Sb Sb F F F F F F F F F F F F Ag Ag Sb Sb F F F F F F F F F F F F Ag Ag Sb Sb F F F F F F F F F F F F Ag Ag Sb Sb F F F F F F F F F F F F Ag Ag Sb Sb F F F F F F F F F F F F Ag Ag Sb Sb F F F F F F F F F F F F Ag Ag Sb Sb F F F F F F Si Si Si Si Si Si Si Si Si Si Si Si Si Si Si Si Si Si Si Si Si Si Si Si H H Si Si Si Si Si Si Si Si Si Si Si Si Si Si Si Si Si Si Si Si Si Si Si Si H H Si Si Si Si Si Si Si Si Si Si Si Si Si Si Si Si Si Si Si Si Si Si Si Si H H Si Si Si Si Si Si Si Si Si Si Si Si Si Si Si Si Si Si Si Si Si Si Si Si H H Si Si Si Si Si Si Si Si Si Si Si Si Si Si Si Si Si Si Si Si Si Si Si Si H H Si Si Si Si Si Si Si Si Si Si Si Si Si Si Si Si Si Si Si Si Si Si Si Si H H", "substrate_atoms": 192, "positions_from_the_learned_potential_A": [[0.07, 5.85, 6.65], [-5.54, 10.63, 7.03], [-6.1, 7.98, 7.43], [-2.18, 5.53, 8.13], [-0.12, 3.69, 8.26], [-3.86, 8.91, 8.34], [1.14, 1.67, 9.01], [3.84, 6.22, 8.69], [-5.69, 9.49, 8.5], [-0.3, 5.57, 8.46], [-7.52, 9.98, 8.73], [-0.41, 7.45, 8.77], [1.57, 5.63, 8.91], [-5.19, 10.87, 9.71], [-5.81, 8.3, 10.01], [-5.67, 15.02, 10.28], [-0.65, 5.33, 10.33], [1.64, 3.37, 10.62], [-7.21, 12.72, 10.84], [-0.57, 1.71, 11.44], [-9.28, 8.33, 11.68], [-7.17, 10.26, 11.79], [-1.69, 3.87, 11.92], [-6.9, 7.89, 12.14], [2.75, 3.93, 12.05], [5.53, 7.83, 12.06], [1.64, 5.46, 12.29], [3.73, 7.33, 12.41], [-5.0, 13.94, 12.66], [1.64, 2.94, 13.24], [-7.18, 12.29, 13.49], [-5.0, 10.12, 13.65], [0.14, 0.62, 13.85], [0.14, 7.11, 14.01], [-0.54, 4.49, 14.26], [-7.34, 9.72, 14.84], [-5.4, 7.92, 15.09], [1.8, 5.32, 15.2], [4.15, 5.87, 15.44], [1.38, 1.96, 15.44], [0.0, 5.87, 15.44], [-5.54, 9.79, 15.44], [-1.8, 6.43, 15.69], [-5.67, 11.65, 15.8], [-3.73, 9.85, 16.05], [0.54, 7.25, 16.63], [-0.14, 4.63, 16.88], [-8.44, 11.12, 17.04], [-6.08, 9.45, 17.24], [4.41, 7.28, 17.4], [-9.95, 8.8, 17.65], [2.23, 5.64, 18.23], [-6.5, 12.23, 18.48], [-1.64, 6.31, 18.59], [-6.92, 7.83, 18.83], [-1.38, 3.91, 18.83], [5.54, 7.83, 18.83], [2.77, 3.91, 18.83], [-3.89, 9.34, 19.08], [0.96, 3.42, 19.19], [-7.76, 10.02, 19.44], [4.41, 6.86, 20.02], [-9.95, 8.37, 20.27], [0.54, 6.21, 20.43], [2.91, 4.54, 20.63], [-5.4, 11.03, 20.79], [-6.08, 8.4, 21.04], [-1.86, 5.89, 21.65], [0.07, 4.09, 21.93], [-3.69, 9.3, 21.96], [1.58, 2.32, 21.69], [4.04, 6.24, 22.25], [-5.51, 9.79, 22.22], [-0.05, 5.97, 22.24], [-7.34, 10.27, 22.48], [-0.17, 7.84, 22.55], [1.75, 5.95, 22.84], [-5.09, 11.19, 23.42], [-5.59, 8.54, 23.63], [0.72, 1.05, 23.71], [-0.64, 5.65, 24.03], [-7.83, 12.07, 24.38], [-5.94, 14.02, 24.64], [0.58, 3.35, 25.31], [-8.25, 9.66, 25.51], [-5.51, 11.77, 26.1], [-1.92, 3.81, 26.07], [2.23, 9.02, 26.91], [-6.97, 12.93, 25.78], [0.98, 1.52, 25.48], [2.88, 6.52, 25.98], [-0.84, 1.21, 25.93], [-9.72, 7.61, 26.15], [-7.87, 12.05, 27.2], [-5.89, 13.95, 27.46], [1.02, 2.01, 27.55], [-8.23, 5.85, 6.65], [-2.77, 2.81, 7.03], [2.2, 7.98, 7.43], [-4.95, 13.36, 8.13], [-2.89, 11.51, 8.26], [-1.09, 1.08, 8.34], [-1.63, 9.5, 9.01], [-4.46, 6.22, 8.69], [2.61, 9.49, 8.5], [-3.07, 13.4, 8.46], [0.78, 9.98, 8.73], [-8.72, 7.45, 8.77], [-6.74, 5.63, 8.91], [-2.42, 3.04, 9.71], [2.5, 8.3, 10.01], [-2.9, 7.19, 10.28], [-3.42, 13.15, 10.33], [-1.13, 11.19, 10.62], [-4.44, 4.9, 10.84], [-3.34, 9.53, 11.44], [-0.97, 8.33, 11.68], [1.13, 10.26, 11.79], [-4.46, 11.7, 11.92], [1.4, 7.89, 12.14], [-5.55, 3.93, 12.05], [-2.77, 7.83, 12.06], [-6.66, 5.46, 12.29], [-4.57, 7.33, 12.41], [-2.23, 6.11, 12.66], [-1.12, 10.77, 13.24], [-4.41, 4.46, 13.49], [-2.23, 2.29, 13.65], [-2.63, 8.45, 13.85], [-8.16, 7.11, 14.01], [-3.31, 12.32, 14.26], [0.96, 9.72, 14.84], [2.91, 7.92, 15.09], [-6.5, 5.32, 15.2], [-4.15, 5.87, 15.44], [-1.38, 9.79, 15.44], [-2.77, 13.7, 15.44], [2.77, 9.79, 15.44], [-4.57, 14.25, 15.69], [-2.91, 3.82, 15.8], [-0.96, 2.02, 16.05], [-7.76, 7.25, 16.63], [-2.91, 12.46, 16.88], [-0.14, 11.12, 17.04], [2.23, 9.45, 17.24], [-3.89, 7.28, 17.4], [-1.64, 8.8, 17.65], [-6.08, 5.64, 18.23], [-3.73, 4.41, 18.48], [-4.41, 14.14, 18.59], [1.38, 7.83, 18.83], [-4.15, 11.74, 18.83], [-2.77, 7.83, 18.83], [0.0, 11.74, 18.83], [-1.12, 1.51, 19.08], [-1.8, 11.25, 19.19], [0.54, 10.02, 19.44], [-3.89, 6.86, 20.02], [-1.64, 8.37, 20.27], [-7.76, 6.21, 20.43], [-5.4, 4.54, 20.63], [-2.63, 3.2, 20.79], [2.23, 8.4, 21.04], [-4.62, 13.78, 21.81], [-2.78, 11.85, 21.82], [-0.87, 1.43, 21.76], [-1.18, 10.05, 21.82], [-4.21, 6.11, 22.24], [-2.63, 1.92, 22.22], [-2.77, 13.7, 22.24], [1.13, 10.32, 22.57], [-8.31, 7.71, 22.66], [-6.47, 5.77, 22.71], [-1.98, 3.14, 23.54], [2.95, 8.39, 23.55], [-2.86, 7.54, 23.82], [-3.26, 13.27, 24.07], [-0.94, 11.14, 23.98], [-4.08, 4.87, 24.48], [-3.43, 9.98, 25.25], [-1.18, 8.76, 25.71], [1.47, 10.17, 25.25], [-3.07, 12.51, 26.37], [-7.0, 7.01, 26.89], [-5.45, 3.92, 25.47], [-2.97, 8.19, 25.56], [-6.44, 5.73, 25.26], [-4.76, 7.77, 25.91], [-2.42, 6.59, 26.4], [-0.1, 9.88, 27.79], [-4.75, 5.83, 27.64], [-3.25, 8.8, 27.65], [-5.34, 13.48, 49.7], [-3.06, 12.88, 49.7], [-9.96, 8.92, 47.83], [-5.82, 14.82, 47.83], [-5.36, 13.49, 45.94], [-3.06, 12.86, 45.94], [-9.97, 8.93, 44.04], [-5.83, 14.82, 44.04], [-5.36, 13.49, 42.14], [-3.06, 12.86, 42.14], [-9.97, 8.93, 40.24], [-5.83, 14.82, 40.24], [-5.36, 13.49, 38.33], [-3.06, 12.86, 38.33], [-9.97, 8.93, 36.43], [-5.83, 14.82, 36.43], [-5.36, 13.49, 34.52], [-3.06, 12.86, 34.52], [-9.97, 8.92, 32.63], [-5.84, 14.82, 32.62], [-5.37, 13.51, 30.7], [-3.06, 12.9, 30.67], [-9.86, 8.82, 28.94], [-5.98, 14.89, 28.89], [-5.62, 14.26, 50.94], [-2.78, 12.1, 50.95], [0.19, 9.56, 49.7], [2.48, 8.97, 49.7], [-4.43, 5.01, 47.83], [-0.29, 10.91, 47.83], [0.18, 9.58, 45.94], [2.48, 8.95, 45.94], [-4.44, 5.01, 44.04], [-0.29, 10.9, 44.04], [0.17, 9.58, 42.14], [2.47, 8.94, 42.14], [-4.44, 5.01, 40.24], [-0.29, 10.9, 40.24], [0.17, 9.58, 38.33], [2.47, 8.94, 38.33], [-4.44, 5.01, 36.43], [-0.29, 10.9, 36.43], [0.17, 9.58, 34.52], [2.47, 8.94, 34.52], [-4.41, 5.01, 32.65], [-0.32, 10.93, 32.67], [0.16, 9.59, 30.82], [2.46, 8.98, 30.78], [-4.35, 4.94, 28.95], [-0.37, 10.94, 29.0], [-0.08, 10.34, 50.94], [2.75, 8.19, 50.95], [-7.19, 6.95, 49.7], [-4.9, 6.36, 49.7], [-6.27, 10.23, 47.83], [-7.67, 8.3, 47.83], [-7.2, 6.97, 45.94], [-4.9, 6.34, 45.94], [-6.28, 10.23, 44.04], [-7.67, 8.29, 44.04], [-7.21, 6.97, 42.14], [-4.91, 6.34, 42.14], [-6.28, 10.23, 40.24], [-7.67, 8.29, 40.24], [-7.21, 6.97, 38.33], [-4.91, 6.34, 38.33], [-6.28, 10.23, 36.43], [-7.67, 8.29, 36.43], [-7.21, 6.97, 34.52], [-4.91, 6.34, 34.52], [-6.28, 10.24, 32.63], [-7.66, 8.3, 32.63], [-7.18, 6.97, 30.74], [-4.88, 6.34, 30.76], [-6.18, 10.03, 29.02], [-7.59, 8.21, 28.8], [-7.46, 7.73, 50.94], [-4.63, 5.58, 50.95], [-1.65, 3.04, 49.7], [0.63, 2.44, 49.7], [-0.74, 6.31, 47.83], [-2.13, 4.39, 47.83], [-1.67, 3.05, 45.94], [0.63, 2.42, 45.94], [-0.75, 6.32, 44.04], [-2.14, 4.38, 44.04], [-1.67, 3.06, 42.14], [0.63, 2.42, 42.14], [-0.75, 6.32, 40.24], [-2.14, 4.38, 40.24], [-1.67, 3.06, 38.33], [0.63, 2.42, 38.33], [-0.75, 6.32, 36.43], [-2.14, 4.38, 36.43], [-1.67, 3.06, 34.52], [0.63, 2.42, 34.52], [-0.74, 6.31, 32.62], [-2.11, 4.36, 32.58], [-1.67, 3.07, 30.62], [0.62, 2.41, 30.72], [-0.75, 6.08, 29.11], [-2.11, 4.25, 28.57], [-1.93, 3.82, 50.94], [0.91, 1.67, 50.95], [-3.5, 8.26, 49.7], [-1.21, 7.66, 49.7], [-2.58, 11.53, 47.83], [-3.98, 9.61, 47.83], [-3.51, 8.27, 45.94], [-1.21, 7.64, 45.94], [-2.59, 11.54, 44.04], [-3.98, 9.6, 44.04], [-3.52, 8.27, 42.14], [-1.22, 7.64, 42.14], [-2.59, 11.54, 40.24], [-3.98, 9.6, 40.24], [-3.52, 8.27, 38.33], [-1.22, 7.64, 38.33], [-2.59, 11.54, 36.43], [-3.98, 9.6, 36.43], [-3.52, 8.27, 34.52], [-1.22, 7.64, 34.52], [-2.62, 11.57, 32.6], [-3.98, 9.62, 32.65], [-3.5, 8.29, 30.76], [-1.22, 7.66, 30.74], [-2.6, 11.72, 28.68], [-3.86, 9.75, 28.93], [-3.77, 9.04, 50.94], [-0.94, 6.88, 50.95], [2.04, 4.34, 49.7], [-6.75, 11.58, 49.7], [2.95, 7.62, 47.83], [1.56, 5.69, 47.83], [2.02, 4.36, 45.94], [-6.75, 11.56, 45.94], [2.94, 7.62, 44.04], [1.55, 5.68, 44.04], [2.02, 4.36, 42.14], [-6.75, 11.55, 42.14], [2.94, 7.62, 40.24], [1.55, 5.68, 40.24], [2.02, 4.36, 38.33], [-6.75, 11.55, 38.33], [2.94, 7.62, 36.43], [1.55, 5.68, 36.43], [2.02, 4.36, 34.52], [-6.75, 11.55, 34.52], [2.94, 7.62, 32.63], [1.56, 5.66, 32.61], [2.05, 4.32, 30.7], [-6.72, 11.55, 30.7], [2.85, 7.79, 28.82], [1.5, 5.92, 29.12], [1.76, 5.12, 50.94], [-6.47, 10.8, 50.95]], "relaxed_positions_A": [[0.07, 5.85, 6.65], [-5.54, 10.63, 7.03], [-6.1, 7.98, 7.43], [-2.18, 5.53, 8.13], [-0.12, 3.69, 8.26], [-3.86, 8.91, 8.34], [1.14, 1.67, 9.01], [3.84, 6.22, 8.69], [-5.69, 9.49, 8.5], [-0.3, 5.57, 8.46], [-7.52, 9.98, 8.73], [-0.41, 7.45, 8.77], [1.57, 5.63, 8.91], [-5.19, 10.87, 9.71], [-5.81, 8.3, 10.01], [-5.67, 15.02, 10.28], [-0.65, 5.33, 10.33], [1.64, 3.37, 10.62], [-7.21, 12.72, 10.84], [-0.57, 1.71, 11.44], [-9.28, 8.33, 11.68], [-7.17, 10.26, 11.79], [-1.69, 3.87, 11.92], [-6.9, 7.89, 12.14], [2.75, 3.93, 12.05], [5.53, 7.83, 12.06], [1.64, 5.46, 12.29], [3.73, 7.33, 12.41], [-5.0, 13.94, 12.66], [1.64, 2.94, 13.24], [-7.18, 12.29, 13.49], [-5.0, 10.12, 13.65], [0.14, 0.62, 13.85], [0.14, 7.11, 14.01], [-0.54, 4.49, 14.26], [-7.34, 9.72, 14.84], [-5.4, 7.92, 15.09], [1.8, 5.32, 15.2], [4.15, 5.87, 15.44], [1.38, 1.96, 15.44], [0.0, 5.87, 15.44], [-5.54, 9.79, 15.44], [-1.8, 6.43, 15.69], [-5.67, 11.65, 15.8], [-3.73, 9.85, 16.05], [0.54, 7.25, 16.63], [-0.14, 4.63, 16.88], [-8.44, 11.12, 17.04], [-6.08, 9.45, 17.24], [4.41, 7.28, 17.4], [-9.95, 8.8, 17.65], [2.23, 5.64, 18.23], [-6.5, 12.23, 18.48], [-1.64, 6.31, 18.59], [-6.92, 7.83, 18.83], [-1.38, 3.91, 18.83], [5.54, 7.83, 18.83], [2.77, 3.91, 18.83], [-3.89, 9.34, 19.08], [0.96, 3.42, 19.19], [-7.76, 10.02, 19.44], [4.41, 6.86, 20.02], [-9.95, 8.37, 20.27], [0.54, 6.21, 20.43], [2.91, 4.54, 20.63], [-5.4, 11.03, 20.79], [-6.08, 8.4, 21.04], [-1.86, 5.9, 21.62], [0.06, 4.09, 21.89], [-3.7, 9.28, 21.93], [1.58, 2.33, 21.69], [4.05, 6.29, 22.3], [-5.51, 9.79, 22.22], [-0.06, 5.96, 22.24], [-7.33, 10.28, 22.48], [-0.16, 7.83, 22.53], [1.75, 5.93, 22.82], [-5.05, 11.17, 23.41], [-5.59, 8.52, 23.61], [0.78, 1.14, 23.7], [-0.64, 5.65, 24.01], [-7.8, 12.09, 24.4], [-5.98, 14.06, 24.65], [0.53, 3.34, 25.38], [-8.27, 9.7, 25.55], [-5.47, 11.82, 26.05], [-1.95, 3.79, 26.22], [2.29, 9.03, 26.89], [-6.96, 12.94, 25.81], [0.97, 1.52, 25.51], [2.85, 6.48, 26.02], [-0.84, 1.15, 25.9], [-9.68, 7.6, 26.1], [-7.79, 12.02, 27.24], [-5.87, 13.96, 27.48], [0.97, 1.99, 27.58], [-8.23, 5.85, 6.65], [-2.77, 2.81, 7.03], [2.2, 7.98, 7.43], [-4.95, 13.36, 8.13], [-2.89, 11.51, 8.26], [-1.09, 1.08, 8.34], [-1.63, 9.5, 9.01], [-4.46, 6.22, 8.69], [2.61, 9.49, 8.5], [-3.07, 13.4, 8.46], [0.78, 9.98, 8.73], [-8.72, 7.45, 8.77], [-6.74, 5.63, 8.91], [-2.42, 3.04, 9.71], [2.5, 8.3, 10.01], [-2.9, 7.19, 10.28], [-3.42, 13.15, 10.33], [-1.13, 11.19, 10.62], [-4.44, 4.9, 10.84], [-3.34, 9.53, 11.44], [-0.97, 8.33, 11.68], [1.13, 10.26, 11.79], [-4.46, 11.7, 11.92], [1.4, 7.89, 12.14], [-5.55, 3.93, 12.05], [-2.77, 7.83, 12.06], [-6.66, 5.46, 12.29], [-4.57, 7.33, 12.41], [-2.23, 6.11, 12.66], [-1.12, 10.77, 13.24], [-4.41, 4.46, 13.49], [-2.23, 2.29, 13.65], [-2.63, 8.45, 13.85], [-8.16, 7.11, 14.01], [-3.31, 12.32, 14.26], [0.96, 9.72, 14.84], [2.91, 7.92, 15.09], [-6.5, 5.32, 15.2], [-4.15, 5.87, 15.44], [-1.38, 9.79, 15.44], [-2.77, 13.7, 15.44], [2.77, 9.79, 15.44], [-4.57, 14.25, 15.69], [-2.91, 3.82, 15.8], [-0.96, 2.02, 16.05], [-7.76, 7.25, 16.63], [-2.91, 12.46, 16.88], [-0.14, 11.12, 17.04], [2.23, 9.45, 17.24], [-3.89, 7.28, 17.4], [-1.64, 8.8, 17.65], [-6.08, 5.64, 18.23], [-3.73, 4.41, 18.48], [-4.41, 14.14, 18.59], [1.38, 7.83, 18.83], [-4.15, 11.74, 18.83], [-2.77, 7.83, 18.83], [0.0, 11.74, 18.83], [-1.12, 1.51, 19.08], [-1.8, 11.25, 19.19], [0.54, 10.02, 19.44], [-3.89, 6.86, 20.02], [-1.64, 8.37, 20.27], [-7.76, 6.21, 20.43], [-5.4, 4.54, 20.63], [-2.63, 3.2, 20.79], [2.23, 8.4, 21.04], [-4.63, 13.76, 21.76], [-2.79, 11.85, 21.8], [-0.88, 1.41, 21.75], [-1.22, 10.03, 21.92], [-4.21, 6.15, 22.28], [-2.64, 1.93, 22.21], [-2.78, 13.7, 22.24], [1.12, 10.32, 22.55], [-8.33, 7.71, 22.62], [-6.49, 5.77, 22.7], [-1.97, 3.14, 23.5], [2.93, 8.39, 23.53], [-2.81, 7.61, 23.81], [-3.28, 13.29, 24.04], [-0.92, 11.11, 24.08], [-4.07, 4.89, 24.38], [-3.4, 9.97, 25.28], [-1.16, 8.72, 25.75], [1.5, 10.2, 25.2], [-3.01, 12.47, 26.39], [-7.01, 7.06, 26.85], [-5.35, 3.96, 25.5], [-2.93, 8.17, 25.58], [-6.45, 5.69, 25.25], [-4.73, 7.75, 25.86], [-2.43, 6.53, 26.34], [-0.11, 9.89, 27.77], [-4.72, 5.89, 27.66], [-3.24, 8.73, 27.68], [-5.34, 13.49, 49.72], [-3.06, 12.89, 49.72], [-9.96, 8.93, 47.85], [-5.82, 14.83, 47.85], [-5.36, 13.5, 45.96], [-3.06, 12.87, 45.96], [-9.98, 8.94, 44.06], [-5.83, 14.83, 44.06], [-5.36, 13.5, 42.16], [-3.06, 12.87, 42.16], [-9.98, 8.94, 40.26], [-5.83, 14.83, 40.26], [-5.36, 13.5, 38.35], [-3.06, 12.87, 38.35], [-9.98, 8.94, 36.45], [-5.83, 14.83, 36.45], [-5.36, 13.5, 34.55], [-3.06, 12.87, 34.55], [-9.97, 8.93, 32.65], [-5.83, 14.82, 32.63], [-5.34, 13.5, 30.72], [-3.05, 12.87, 30.67], [-9.88, 8.81, 28.99], [-6.0, 14.89, 28.92], [-5.62, 14.27, 50.96], [-2.78, 12.11, 50.97], [0.19, 9.57, 49.72], [2.48, 8.98, 49.72], [-4.43, 5.02, 47.85], [-0.29, 10.92, 47.85], [0.18, 9.59, 45.96], [2.48, 8.96, 45.96], [-4.44, 5.02, 44.06], [-0.3, 10.91, 44.06], [0.17, 9.59, 42.16], [2.47, 8.96, 42.16], [-4.44, 5.02, 40.26], [-0.3, 10.91, 40.26], [0.17, 9.59, 38.35], [2.47, 8.96, 38.35], [-4.44, 5.02, 36.45], [-0.3, 10.91, 36.45], [0.17, 9.59, 34.55], [2.47, 8.96, 34.55], [-4.42, 5.02, 32.67], [-0.31, 10.93, 32.68], [0.18, 9.6, 30.82], [2.48, 8.99, 30.8], [-4.36, 4.95, 28.95], [-0.36, 10.94, 28.99], [-0.08, 10.35, 50.96], [2.75, 8.2, 50.97], [-7.19, 6.96, 49.72], [-4.9, 6.37, 49.72], [-6.27, 10.24, 47.85], [-7.67, 8.31, 47.85], [-7.2, 6.98, 45.96], [-4.9, 6.35, 45.96], [-6.28, 10.24, 44.06], [-7.68, 8.3, 44.06], [-7.21, 6.98, 42.16], [-4.91, 6.35, 42.16], [-6.28, 10.24, 40.26], [-7.68, 8.3, 40.26], [-7.21, 6.98, 38.35], [-4.91, 6.35, 38.35], [-6.28, 10.24, 36.45], [-7.68, 8.3, 36.45], [-7.21, 6.98, 34.55], [-4.91, 6.35, 34.55], [-6.28, 10.23, 32.65], [-7.67, 8.29, 32.63], [-7.18, 6.96, 30.76], [-4.89, 6.34, 30.77], [-6.17, 9.98, 29.1], [-7.62, 8.19, 28.79], [-7.46, 7.74, 50.96], [-4.63, 5.59, 50.97], [-1.65, 3.05, 49.72], [0.63, 2.45, 49.72], [-0.74, 6.32, 47.85], [-2.13, 4.4, 47.85], [-1.67, 3.06, 45.96], [0.63, 2.43, 45.96], [-0.75, 6.33, 44.06], [-2.14, 4.39, 44.06], [-1.67, 3.07, 42.16], [0.63, 2.43, 42.16], [-0.75, 6.33, 40.26], [-2.14, 4.39, 40.26], [-1.67, 3.07, 38.35], [0.63, 2.43, 38.35], [-0.75, 6.33, 36.45], [-2.14, 4.39, 36.45], [-1.67, 3.07, 34.55], [0.63, 2.43, 34.55], [-0.75, 6.32, 32.62], [-2.12, 4.38, 32.61], [-1.69, 3.08, 30.66], [0.6, 2.42, 30.75], [-0.75, 6.11, 29.07], [-2.12, 4.24, 28.63], [-1.93, 3.83, 50.96], [0.91, 1.68, 50.97], [-3.5, 8.27, 49.72], [-1.21, 7.67, 49.72], [-2.58, 11.54, 47.85], [-3.98, 9.62, 47.85], [-3.51, 8.28, 45.96], [-1.21, 7.65, 45.96], [-2.59, 11.55, 44.06], [-3.99, 9.61, 44.06], [-3.52, 8.29, 42.16], [-1.22, 7.65, 42.16], [-2.59, 11.55, 40.26], [-3.99, 9.61, 40.26], [-3.52, 8.29, 38.35], [-1.22, 7.65, 38.35], [-2.59, 11.55, 36.45], [-3.99, 9.61, 36.45], [-3.52, 8.29, 34.55], [-1.22, 7.65, 34.55], [-2.61, 11.57, 32.62], [-3.99, 9.63, 32.66], [-3.52, 8.29, 30.78], [-1.21, 7.68, 30.72], [-2.59, 11.7, 28.66], [-3.84, 9.74, 28.95], [-3.77, 9.05, 50.96], [-0.94, 6.9, 50.97], [2.04, 4.35, 49.72], [-6.75, 11.59, 49.72], [2.95, 7.63, 47.85], [1.56, 5.7, 47.85], [2.02, 4.37, 45.96], [-6.75, 11.57, 45.96], [2.94, 7.63, 44.06], [1.55, 5.69, 44.06], [2.02, 4.37, 42.16], [-6.75, 11.56, 42.16], [2.94, 7.63, 40.26], [1.55, 5.69, 40.26], [2.02, 4.37, 38.35], [-6.75, 11.56, 38.35], [2.94, 7.63, 36.45], [1.55, 5.69, 36.45], [2.02, 4.37, 34.55], [-6.75, 11.56, 34.55], [2.94, 7.62, 32.65], [1.56, 5.68, 32.61], [2.05, 4.31, 30.7], [-6.71, 11.56, 30.72], [2.84, 7.81, 28.83], [1.48, 5.96, 29.18], [1.76, 5.13, 50.96], [-6.47, 10.81, 50.97]], "largest_force_eV_per_A": 0.111}, "notes_on_the_results": {"warnings": ["AgSbF₆'s bare levels, and so the dipole, are those of its partly filled plane, and may be far from a real surface's. So may the line-up, where the crystals hardly bond.", "Alone, the slab of Si has states deep in its gap, as a face that isn't fully reconstructed does. Its bare levels, the dipole and the work may therefore be far from a real surface's, and so may the line-up where the crystals hardly bond.", "The joined cell has rearranged, moving an atom of F in AgSbF₆ by 2.4 Å, and another search could end elsewhere.", "The crystals have begun to react or mix, and the values include that. These atoms have lost at least half of their shortest bonds to their own crystal, and are bonded to the other: 2 F of AgSbF₆ (from Sb to Si).", "AgSbF₆ relaxed to a volume 6% under that of the measured structure from which it started."]}, "run_times": ["structure search with the learned potential PET-MAD and D3 (348 atoms): 1,313 s on 16 vCPUs (Intel Xeon).", "r²SCAN+rVV10 potentials and edges of a bulk crystal in our DFT code, 2 runs (2 to 32 atoms): 5 to 9 s each on 16 vCPUs (AMD EPYC, Intel Xeon).", "HSE06 band edges of a bulk crystal in our DFT code (32 atoms): 10 s on 60 vCPUs (AMD EPYC).", "HSE06 band edges of a bulk crystal in our DFT code (2 atoms): 6 s on 16 vCPUs (Intel Xeon).", "r²SCAN+rVV10 relaxation of a slab in our DFT code, 3 runs (156 to 348 atoms): 226 to 3,346 s each on 16 vCPUs (Intel Xeon).", "r²SCAN+rVV10 single point of a slab in our DFT code, 3 runs (156 to 348 atoms): 68 to 609 s each on 16 vCPUs (Intel Xeon)."]}